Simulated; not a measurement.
{"formula": "Mg3Hg2Se5", "space_group": "I-4m2", "property": "infrared spectrum", "method": {"name": "r²SCAN+rVV10, from the harmonic vibrations at Γ and the Born charges, with the response to a field in r²SCAN", "program": "dft", "known_error": "In our tests of r²SCAN on 200 measured infrared and Raman lines of 41 crystals, half of the frequencies were within 1.6% and nine in ten within 7%, soft ones worst, but no intensity was compared with a measurement."}, "notes": ["By symmetry, the optical modes are 4A1, seen in Raman spectra alone; and 5B2 + 9E, seen in both Raman and infrared spectra.", "Only a few kinds of bond are examined in naming a mode's motion, so it may also stretch others.", "The lines are at their harmonic, transverse frequencies. Stability away from Γ wasn't calculated. Intensities are areas, averaged over directions and for a mole of the formula as it's written. A relative one has the largest as 100, and is null where symmetry forbids the line. Brackets give the direction of the field that is absorbed. Only the main shares of the kinetic energy are given.", "The values leave out spin–orbit coupling.", "The remaining notes are on the crystal's structure and ground state.", "Without spin–orbit coupling, a narrow gap in r²SCAN+rVV10 of a compound of Sb, Te, Hg or Tl can be too wide as well as too narrow."], "caution": "Some of these results are doubtful; see the notes after them.", "structure": {"cell": {"a": 4.264, "c": 29.909}, "sites": [["Mg", "2a", 0, 0, 0], ["Mg", "4e", 0, 0, 0.4035], ["Hg", "4e", 0, 0, 0.1972], ["Se", "2c", 0, 0.5, 0.25], ["Se", "4f", 0, 0.5, 0.0483], ["Se", "4f", 0, 0.5, 0.6441]], "relaxed_in": "r²SCAN+rVV10", "starting_structure": "a calculated one, made by putting other elements into a structure from the Materials Project or the Crystallography Open Database and relaxing it with the learned potential PET-OMat"}, "values": {"infrared_active_lines": 14, "strongest_line_cm-1": 284, "its_intensity_km_per_mol": 745, "total_intensity_km_per_mol": 2614, "highest_polar_longitudinal_frequency_cm-1": 329, "lines": [{"frequency_cm-1": 13, "symmetry": "E (⊥ c)", "relative_intensity": 0, "raman_active": true, "kinetic_energy": "Hg 84%, Se 15%"}, {"frequency_cm-1": 31, "symmetry": "E (⊥ c)", "relative_intensity": 3, "raman_active": true, "kinetic_energy": "Se 50%, Hg 35%"}, {"frequency_cm-1": 57, "symmetry": "E (⊥ c)", "relative_intensity": 0, "raman_active": true, "kinetic_energy": "Se 75%, Mg 24%"}, {"frequency_cm-1": 72, "symmetry": "A1", "relative_intensity": null, "raman_active": true, "kinetic_energy": "Hg 66%, Se 30%"}, {"frequency_cm-1": 73, "symmetry": "B2 (∥ c)", "relative_intensity": 1, "raman_active": true, "kinetic_energy": "Se 58%, Hg 30%"}, {"frequency_cm-1": 77, "symmetry": "E (⊥ c)", "relative_intensity": 1, "raman_active": true, "kinetic_energy": "Se 75%, Mg 24%"}, {"frequency_cm-1": 125, "symmetry": "A1", "relative_intensity": null, "raman_active": true, "kinetic_energy": "Se 63%, Hg 26%"}, {"frequency_cm-1": 139, "symmetry": "E (⊥ c)", "relative_intensity": 64, "raman_active": true, "kinetic_energy": "Se 80%, Hg 19%", "motion": "stretches Hg–Se"}, {"frequency_cm-1": 154, "symmetry": "B2 (∥ c)", "relative_intensity": 17, "raman_active": true, "kinetic_energy": "Se 78%, Hg 17%", "motion": "stretches Hg–Se"}, {"frequency_cm-1": 160, "symmetry": "E (⊥ c)", "relative_intensity": 0, "raman_active": true, "kinetic_energy": "Se 86%", "motion": "stretches Hg–Se"}, {"frequency_cm-1": 170, "symmetry": "B2 (∥ c)", "relative_intensity": 10, "raman_active": true, "kinetic_energy": "Se 91%", "motion": "stretches Hg–Se"}, {"frequency_cm-1": 171, "symmetry": "A1", "relative_intensity": null, "raman_active": true, "kinetic_energy": "Se 92%"}, {"frequency_cm-1": 268, "symmetry": "E (⊥ c)", "relative_intensity": 1, "raman_active": true, "kinetic_energy": "Mg 75%, Se 25%", "motion": "stretches Mg–Se"}, {"frequency_cm-1": 271, "symmetry": "E (⊥ c)", "relative_intensity": 82, "raman_active": true, "kinetic_energy": "Mg 76%, Se 24%", "motion": "stretches Mg–Se"}, {"frequency_cm-1": 284, "symmetry": "B2 (∥ c)", "relative_intensity": 100, "raman_active": true, "kinetic_energy": "Mg 80%, Se 19%", "motion": "stretches Mg–Se"}, {"frequency_cm-1": 287, "symmetry": "E (⊥ c)", "relative_intensity": 70, "raman_active": true, "kinetic_energy": "Mg 76%, Se 24%", "motion": "stretches Mg–Se"}, {"frequency_cm-1": 314, "symmetry": "B2 (∥ c)", "relative_intensity": 2, "raman_active": true, "kinetic_energy": "Mg 93%", "motion": "stretches Mg–Se"}, {"frequency_cm-1": 320, "symmetry": "A1", "relative_intensity": null, "raman_active": true, "kinetic_energy": "Mg 84%, Se 16%", "motion": "stretches Mg–Se"}]}, "ground_state": {"method": "r²SCAN+rVV10", "program": "dft", "energy_above_hull_meV_per_atom": 32, "magnetic_order": "none"}, "notes_on_the_results": {"notes": ["The second strongest line, at 271 cm⁻¹, is 82% as strong as the strongest, so a small error could make them change places.", "The Born charges, as means over directions and each element's atoms, are 2.01 for Mg, 2.56 for Hg and −2.23 for Se. A line's dipole needn't follow from the mean Born charges, since their principal values run from 1.71 to 2.47 for Mg, from 1.95 to 2.93 for Hg and from −2.69 to −1.71 for Se.", "The lowest vibration at Γ, at 13 cm⁻¹, is too near zero to tell whether the crystal would distort."]}, "run_times": {"this_property": ["r²SCAN+rVV10 finite-difference Γ-point phonons with their ground state (10 atoms, 100 k-points): 1.8 min on 16 vCPUs (AMD EPYC).", "r²SCAN DFPT permittivity and Born charges with their ground state (10 atoms, 100 k-points, 675-point k-mesh for the density and further k-points of its own for the field's response): 2.1 min on 16 vCPUs (AMD EPYC).", "Together these used 62 vCPU-minutes."]}}